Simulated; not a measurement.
{"formula": "K3AuI", "space_group": "P2_1/m", "property": "optical response and colour of a metal", "method": {"name": "r²SCAN+rVV10", "program": "dft", "known_error": "In our tests on 21 metals, its reflectance near 633 nm missed the measured one by 4 percentage points in the median, but by 19 to 28 in copper, TiN and AuAl₂, and in an earlier test by 38 in VN."}, "notes": ["The spectrum is that of independent particles, without local fields or spin–orbit coupling. The free electrons' damping isn't calculated, but taken as 0.1 eV. The transitions between bands are smeared by 0.1 eV, and their lifetimes, which would smooth peaks and dips, are left out.", "A reflectance is a flat surface's at normal incidence, and the colour is that of its mirror reflection in daylight. They and ε are means over polarisations. The film is free-standing and has that mean ε, and the sunlight is AM1.5G. The sphere is far smaller than the wavelength, and a value for a range is a mean over photon energy. The dip is the lowest clear local minimum from 390 to 750 nm, and its place is only rough.", "r²SCAN+rVV10 puts the filled d bands of Au too high, so any transitions from them begin too low, in a true metal by some tenths of an eV.", "The lowest plasmon is taken as the first energy at which ε₁ rises through zero with an ε₂ under 2, or under 5 if that zero is sharp. The strongest peak of energy loss can lie far higher."], "values": {"unscreened_plasma_energy_of_free_electrons_eV": 1.79, "least_unscreened_plasma_energy_over_polarisations_eV": 0.81, "polarisation_of_plasmon_and_onset": "in the direction in which the crystal conducts best", "lowest_plasmon_eV": 1.42, "interband_onset_eV": null, "width_of_clear_window_above_plasmon_eV": 0.0, "reflectance_percent": {"450 nm": 13, "550 nm": 23, "633 nm": 18, "650 nm": 17}, "permittivity_at_633_nm": {"ε1": 2.8, "ε2": 3.7}, "dip_in_reflectance": {"wavelength_nm": 730, "reflectance_percent": 13}, "interband_ε2": {"0.5 eV": 13, "0.75 eV": 11, "1 eV": 4.0, "1.25 eV": 4.0, "1.5 eV": 1.8, "2 eV": 3.7, "3 eV": 2.8, "5 eV": 1.8}, "colour_CIELAB": {"L*": 53, "a*": -11, "b*": 11, "C*": 16}, "sunlight_absorbed_by_an_opaque_piece_percent": 71, "daylight_through_a_10_nm_film_percent": 68, "width_of_hyperbolic_range_eV": 0.27, "absorption_of_a_small_sphere_in_water_um2_per_um3": {"400 to 700 nm": 20, "700 to 1350 nm": 18}, "mean_interband_ε2_from_800_to_2500_nm": 6.5}, "structure": {"cell": {"a": 9.599, "b": 4.64, "c": 9.392, "beta": 103.54}, "sites": [["K", "2e", 0.0745, 0.25, 0.228], ["K", "2e", 0.5758, 0.25, 0.8097], ["K", "2e", 0.7494, 0.25, 0.401], ["Au", "2e", 0.4192, 0.25, 0.4412], ["I", "2e", 0.2273, 0.25, 0.9162]], "relaxed_in": "r²SCAN+rVV10", "starting_structure": "a calculated one from the Alexandria database"}, "ground_state": {"method": "r²SCAN+rVV10", "program": "dft", "energy_above_hull_meV_per_atom": 66, "magnetic_order": "none"}, "notes_on_the_results": {"notes": ["The free electrons' plasma energy is 1.79 eV (2.3 along b, 1.9 nearly perpendicular to the bc plane and 0.8 at 4° from c). The plasmon is given for light polarised in the direction in which the crystal conducts best. With the transitions between bands, the lowest plasmon lies at 1.42 eV, where that polarisation's ε₁ rises through zero and ε₂, with the free electrons' part, is 1.3.", "Up to 8 eV, the mean ε₂ of the transitions between bands has local peaks of 3.9 at 2.2 eV and 3.1 at 6.1 eV. For light polarised in the direction in which the crystal conducts best, the ε₂ of the transitions between bands is already over 1 at 0.3 eV, the lowest energy that is looked at, so no onset is given. But it falls under 1 higher up. Counting only energies below 5 eV, it stays there longest from 4.61 eV, and that stretch ends at 4.82 eV. It is over 1 at the plasmon, so no clear window, in which it would stay under 1, opens there.", "At 633 nm, by axis, ε is 1.4 + 1.5i at 32° from a, 3.0 + 6.7i along b and 4.1 + 3.0i at 46° from c. Depending on the polarisation, the reflectance runs from 8 to 29%, a contrast of 22 points by the unrounded values.", "Between 0.5 and 5 eV, a small sphere of it in water absorbs with its most prominent peak at 1.42 eV, where its cross-section for each volume is 43 μm² per μm³ and ε is −3.2 + 1.3i for the polarisation that absorbs most. The sphere's plasmon needs ε₁ near −3.5 and a small ε₂.", "From 1.28 eV to 1.55 eV the crystal is hyperbolic: ε₁ is negative for one polarisation and positive for another, and in both larger in size than ε₂. The loss matters least at 1.40 eV, where ε is −3.7 + 1.5i at 19° from a and 4.2 + 3.4i at 33° from c. Its lower end is set by the positive ε₁, and just beyond it ε is 3.7 + 3.8i at 32° from c. Its upper end is set by the negative ε₁, and just beyond it ε is −0.73 + 0.74i at 18° from a. The next widest such range is from 0.87 to 1.08 eV."]}, "run_times": {"this_property": ["r²SCAN+rVV10 single point with independent-particle optics (10 atoms, 150 k-points, 75-point k-mesh for the optics, 170 bands, k·p interpolation between the k-points): 47 s on 16 vCPUs (Intel Xeon)."]}}